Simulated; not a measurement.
{"formula": "SrNiTeO6", "space_group": "P312", "property": "phonon spectrum", "method": {"name": "harmonic phonons by finite displacements in r²SCAN+U", "program": "The DFT code for the forces and phonopy 4.13 for the interpolation, with our own scripts for the force constants and sums", "known_error": "In our tests of r²SCAN on insulators without moments, the highest optical frequency at Γ, without any longitudinal shift, was typically 1.3% from the measured one (91 crystals) and the entropy at 298 K 1.2% (62), with nine in ten within about 6 and 4%, but one soft polar mode was 30% too low."}, "notes": ["The force constants are from frozen waves at 4 distinct wavevectors, on a superlattice that is at least 10 Å across.", "The LO–TO splitting is from Born charges and ε∞ found by perturbation theory with r²SCAN+U.", "The optical frequencies at Γ are without the shift of the longitudinal modes.", "The sums over the modes are given whether or not the crystal survives to each temperature, and leave out anharmonicity and thermal expansion.", "An instability between the calculated wavevectors could be missed, as could a weak one to a uniform strain.", "The Debye temperature is that of a Debye spectrum with the same mean frequency, and can lie far from the usual one, which rests on the sound waves.", "The dispersion's lines are in the reciprocal axes of the conventional cell, and run from Γ up to the wave that doubles the primitive cell. A point with * is interpolated, which is least sure for the lowest branches, and can make a real mode imaginary. At ζ = 0 the longitudinal modes have their shift for that direction.", "The values leave out spin–orbit coupling.", "The remaining notes are on the crystal's structure and ground state.", "In a compound of low-spin Fe, Co or Ni without moments, the gap in r²SCAN+U can be too wide as well as too narrow."], "values": {"has_imaginary_modes": false, "highest_frequency_cm-1": 719, "optical_frequencies_at_gamma_cm-1": [125, 125, 150, 222, 234, 234, 296, 329, 329, 333, 380, 380, 527, 527, 540, 540, 592, 603, 603, 608, 652, 703, 703, 704], "highest_longitudinal_frequency_at_gamma_cm-1": 718, "frequencies_at_zone_boundary_cm-1": {"L": [63, 91, 114, 136, 146, 164, 221, 238, 248, 286, 295, 295, 329, 384, 393, 528, 543, 548, 569, 576, 613, 623, 637, 651, 698, 701, 709], "A": [66, 66, 108, 109, 109, 196, 222, 225, 225, 302, 327, 332, 332, 383, 383, 528, 528, 540, 540, 596, 606, 608, 608, 698, 698, 702, 705], "M": [75, 88, 120, 127, 149, 156, 216, 243, 251, 294, 295, 298, 327, 382, 387, 524, 547, 548, 568, 578, 616, 629, 638, 641, 698, 700, 716]}, "dispersion_cm-1": {"(ζ, 0, 0)": {"ζ = 0": [0, 0, 0, 125, 138, 150, 222, 234, 240, 296, 329, 333, 345, 380, 386, 527, 540, 540, 588, 592, 603, 608, 636, 652, 703, 704, 718], "ζ = 1/4*": [43, 73, 116, 116, 148, 149, 200, 241, 242, 289, 310, 334, 340, 375, 383, 525, 543, 544, 578, 583, 614, 617, 638, 646, 701, 702, 717], "ζ = 1/2": [75, 88, 120, 127, 149, 156, 216, 243, 251, 294, 295, 298, 327, 382, 387, 524, 547, 548, 568, 578, 616, 629, 638, 641, 698, 700, 716]}, "(ζ, ζ, 0)": {"ζ = 0": [0, 0, 0, 125, 138, 150, 222, 234, 240, 296, 329, 333, 345, 380, 386, 527, 540, 540, 588, 592, 603, 608, 636, 652, 703, 704, 718], "ζ = 1/3*": [93, 100, 128, 136, 147, 159, 214, 218, 250, 276, 290, 322, 342, 373, 386, 518, 546, 552, 557, 587, 616, 633, 636, 639, 700, 706, 710], "ζ = 1/2": [75, 88, 120, 127, 149, 156, 216, 243, 251, 294, 295, 298, 327, 382, 387, 524, 547, 548, 568, 578, 616, 629, 638, 641, 698, 700, 716]}, "(0, 0, ζ)": {"ζ = 0": [0, 0, 0, 125, 125, 195, 222, 234, 234, 310, 329, 329, 333, 380, 380, 527, 527, 540, 540, 594, 603, 603, 608, 702, 703, 703, 704], "ζ = 1/4*": [43, 43, 73, 118, 120, 197, 222, 229, 230, 306, 329, 330, 332, 380, 384, 527, 528, 539, 541, 595, 604, 607, 607, 700, 701, 702, 704], "ζ = 1/2": [66, 66, 108, 109, 109, 196, 222, 225, 225, 302, 327, 332, 332, 383, 383, 528, 528, 540, 540, 596, 606, 608, 608, 698, 698, 702, 705]}}, "density_of_states": {"bin_width_cm-1": 40, "percent_of_modes": [0, 3, 8, 7, 5, 6, 4, 8, 5, 7, 0, 0, 0, 12, 7, 11, 4, 11]}, "mean_frequency_cm-1": 400, "mean_frequency_by_element_cm-1": {"Sr": 130, "Ni": 367, "Te": 252, "O": 475}, "debye_temperature_of_the_mean_frequency_K": 767, "widest_gap_cm-1": 124, "branch_groups": [{"branches": 13, "range_cm-1": [0, 351], "kinetic_energy_percent": {"O": 47, "Sr": 23, "Te": 18, "Ni": 12}}, {"branches": 2, "range_cm-1": [373, 393], "kinetic_energy_percent": {"O": 61, "Ni": 27, "Te": 11}}, {"branches": 5, "range_cm-1": [517, 596], "kinetic_energy_percent": {"O": 88, "Ni": 11}}, {"branches": 7, "range_cm-1": [602, 719], "kinetic_energy_percent": {"O": 90}}], "zero_point_energy_meV_per_atom": 74.4, "vibrational_free_energy_meV_per_atom": {"50 K": 74, "100 K": 73, "200 K": 65, "298 K": 50, "600 K": -30, "1000 K": -189}, "vibrational_entropy_J_per_K_mol_atoms": {"50 K": 1.2, "100 K": 4.4, "200 K": 11.3, "298 K": 17.6, "600 K": 32.1, "1000 K": 44.1}, "isochoric_heat_capacity_J_per_K_mol_atoms": {"50 K": 2.7, "100 K": 6.8, "200 K": 13.6, "298 K": 17.9, "600 K": 22.7, "1000 K": 24.1}, "isochoric_specific_heat_at_298_K_J_per_g_K": 0.437, "mean_on_site_force_constant_N_per_m": {"Sr": 102, "Ni": 572, "Te": 719, "O": 246}, "rms_displacement_along_one_axis_at_298_K_Å": {"Sr": 0.085, "Ni": 0.064, "Te": 0.063, "O": 0.085}, "rms_displacement_along_one_axis_at_0_K_Å": {"Sr": 0.041, "Ni": 0.034, "Te": 0.029, "O": 0.055}, "rms_displacement_by_axis_at_298_K_Å": {"Sr": {"c": 0.073, "perpendicular to c": 0.09}, "Ni": {"c": 0.074, "perpendicular to c": 0.058}, "Te": {"c": 0.072, "perpendicular to c": 0.057}, "O": {"c": 0.092, "perpendicular to c": 0.082}}}, "structure": {"cell": {"a": 5.012, "c": 5.459}, "sites": [["Sr", "1a", 0, 0, 0], ["Ni", "1d", "1/3", "2/3", 0.5], ["Te", "1f", "2/3", "1/3", 0.5], ["O", "6l", 0.0079, 0.3811, 0.6956]], "relaxed_in": "r²SCAN+U (U = 2.4 eV on Ni)", "starting_structure": "a calculated one from the Alexandria database"}, "ground_state": {"method": "r²SCAN+U", "program": "dft", "energy_above_hull_meV_per_atom": 5, "magnetic_order": "none"}, "notes_on_the_results": {"notes": ["The zone's boundary is listed only where a wave doubles the cell. The softest mode there has 41% of its kinetic energy on Sr, 26% on Te and 23% on O, and moves the atoms mostly perpendicular to c. Sr moves furthest."]}, "run_times": {"this_property": ["r²SCAN+U single point, 13 runs (9 atoms, 6×6×6 k-mesh): 17 to 28 s each on 4 vCPUs (AMD EPYC), summing to 4.8 min.", "r²SCAN+U single point, 34 runs (18 atoms, 108 k-points): 11 to 16 s each on 16 vCPUs (AMD EPYC), summing to 7.7 min.", "r²SCAN+U DFPT permittivity and Born charges with their ground state (9 atoms, 150 k-points, further k-points of its own for the field's response): 13 s on 16 vCPUs (AMD EPYC).", "phonopy, phonon spectrum and thermal properties from given force constants (9 atoms): 2 s on 4 vCPUs (AMD EPYC).", "phonopy, phonon density of states from given force constants (9 atoms): 2 s on 4 vCPUs (AMD EPYC).", "phonopy, phonon dispersion from given force constants (9 atoms): 1 s on 4 vCPUs (AMD EPYC).", "Together these used 2.4 vCPU-hours."]}}